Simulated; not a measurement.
{"formula": "Si", "space_group": "Fd-3m", "property": "point defect", "of": {"defect": "Fe on Si's site"}, "method": {"name": "r²SCAN supercell at one k-point, searched from several starting structures in PBEsol, corrected for its size, and set against HSE06's band edges, with the energies of the states that are stable or nearly so from a larger supercell of 128 atoms", "program": "VASP 6.6.1, with our DFT code for the band edges and the permittivity, and pydefect 0.10.1 for the correction", "known_error": "Twenty-nine levels of Ti to Cu, nearly all in tetrahedral semiconductors, were 0.2 eV from measured ones on average, but both in gaps of over 3.5 eV were 0.8 too high; formation energies were 0.5 eV off for Schottky and Frenkel pairs, nearly all in halides, and a like calculation of neutral oxygen vacancies was 0.8 eV off; those tests had no larger supercell. This method failed a later check on 3d metals on a host atom's site, though it would have passed without the cases in Ge. It missed 8 of 35 measured levels, and we allowed at most a fifth. With each missed one put at a band edge, it was off by 19% of the gap on average, and a guess of mid-gap by 23%. That leaves out 10 more, which it hadn't been run for. Of the 19 in hosts other than Ge it missed 1, and was off by 10%, against that guess's 24%."}, "notes": ["Only the nearest neighbours are listed, so longer bonds may be left out."], "caution": "Some of these results are doubtful; see the notes after them.", "values": {"host_band_gap_eV": 1.15, "stable_charges": [0, -1], "further_charges_may_be_stable": true, "transition_levels": [{"charges": "0/-1", "above_valence_band_eV": 0.74, "below_conduction_band_eV": 0.4}], "formation_energy_with_fermi_level_at_valence_band_top_eV": {"0": 3.38, "-1": 4.12, "-2": 5.48}, "formation_energy_with_fermi_level_in_mid_gap_eV": 3.38, "growth_for_these_energies": {"favours_the_defect": "most", "chemical_potentials_from_elements_at_0_K_eV": {"Fe": -0.85, "Si": 0.0}, "in_equilibrium_with": ["solid FeSi₂ from the Materials Project"]}}, "structure": {"origin_choice": 2, "cell": {"a": 5.444}, "sites": [["Si", "8a", 0.125, 0.125, 0.125]], "relaxed_in": "r²SCAN", "starting_structure": "a measured one from the Crystallography Open Database"}, "ground_state": {"method": "r²SCAN", "program": "our DFT code", "energy_above_hull_meV_per_atom": 0, "magnetic_order": "none"}, "notes_on_the_results": {"notes": ["Charges from 0 to −4 were calculated, in a supercell of 54 atoms whose images lie 11.5 Å apart. There, at one mean-value k-point, away from Γ, VASP relaxed 26 defect structures with PBEsol, and then, with r²SCAN, the best at each charge that the defect held. A relaxation stops, often at its first step in the second functional, once it is predicted to gain under 4 meV more in the first or 8 meV in the second, and that gain is counted. One that runs out of steps may have up to 50 meV left. The size correction (after Kumagai and Oba) uses a static permittivity of 11.7.", "Aligned by the mean electrostatic potential, HSE06's valence-band top lies 0.27 eV below r²SCAN's, and its conduction-band bottom 0.09 eV above r²SCAN's, whose gap is 0.79 eV with the supercell's settings. Unless it is said below, a deep level stays put while those edges move, so its depth changes by that edge's shift.", "With r²SCAN, VASP also relaxed the states that are stable or nearly so in a larger supercell, of 128 atoms whose images lie 15.4 Å apart, and corrected them likewise. That changed their energies by +0.11 eV at 0, +0.09 eV at −1 and +0.08 eV at −2. The results include those changes, while the structures and any other state's energy are the first cell's. Counting from the valence-band top, the first cell alone gave (0/−1) at 0.76 eV. A still larger cell might move the formation energy by up to as much again, either way.", "At a charge of −1, with one unpaired electron and 80% of the atoms' spin on one Fe, it has 4 Si at 2.25 Å, where Si had 4 Si at 2.36 Å. At a charge of 0, with four unpaired electrons and 90% of the atoms' spin on one Fe, it has 4 Si at 2.37 Å, where Si had 4 Si at 2.36 Å.", "Where Fe has a partly filled d or f shell, its levels are less sure, since r²SCAN misplaces such a shell. The spin isn't settled, since in the first supercell, with no unpaired electrons the charge of 0 lies only about 0.06 eV higher than with four; and with three unpaired electrons the charge of −1 lies only about 0.08 eV higher than with one. No run was made at a positive charge, since the search stops where PBEsol shows no level of the defect's own for more holes, so such a state isn't ruled out.", "With the Fermi level at the valence-band top, the formation energy is 7.53 eV at a charge of −3 and 10.18 eV at −4. By these runs those charges are never stable, and in a larger cell the defect may not keep them.", "The functionals r²SCAN, HSE06 and DD-RSH-CAM disagree on whether this defect can turn negative (an acceptor level): in r²SCAN and HSE06 it is stable at a charge of 0 and −1; in DD-RSH-CAM at 0. A level counts here however deep it is, and needn't dope the crystal. Further charges may be stable in each. The one level that can be compared is (0/−1): r²SCAN and HSE06 put it 64% and 99% of the way up their gaps, and differ by 35% of the gap. These results aren't independent: each hybrid starts from r²SCAN's structures and spins and tries no other charge, and r²SCAN takes HSE06's band edges.", "Across a series of dopants on Si's site in this crystal, r²SCAN, HSE06 and DD-RSH-CAM agree on the trend of the levels that all three give as values. Among 11 dopants, 61 pairs of those levels have the same charges and lie at least 5% of the gap apart in some functional, and all three put 61 of these pairs in the same order. That leaves out any level that one of them doesn't settle, on which they may agree less. On whether a dopant can turn positive, negative, both or neither anywhere in the gap, they agree for 14 of the 19 whose stable charges all three give.", "The remaining notes are on the crystal's structure and ground state.", "At its size, the gap in r²SCAN is typically 20 to 40% too narrow, by our tests, and can be under half the real one."]}, "run_times": {"this_property": ["Our DFT code, r²SCAN single point (2 atoms, 6×6×6 k-mesh): 5 s on 4 vCPUs (Intel Xeon).", "Our DFT code, HSE06 single point with band energies (2 atoms, 7×7×7 k-mesh, bands at 3 k-points): 4 s on 16 vCPUs (Intel Xeon).", "Our DFT code, r²SCAN single point with band energies (2 atoms, 432 k-points, bands at 4 k-points): 5 s on 4 vCPUs (Intel Xeon).", "Our DFT code, r²SCAN DFPT Γ-point phonons, permittivity and Born charges with their ground state (2 atoms, 7×7×7 k-mesh, 12×12×12 k-mesh for the density and further k-points of its own for the field's response): 14 s on 4 vCPUs (Intel Xeon).", "pydefect, finite-size charge corrections, 31 runs: 1 to 4 s each on 4 vCPUs, summing to 65 s.", "Its runs, timed or not, include those on the perfect crystal, and any on an element, but not those behind its hull of competing phases."]}}